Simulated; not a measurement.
{"formula": "Mg3CdTe4", "space_group": "P-43m", "property": "a dopant's or impurity's charge states, levels and formation energy", "of": {"defect": "Re on Cd's site"}, "series": ["Guests on Cd's site in Mg3CdTe4 (P-43m)", "Re on Cd's site in different crystals"], "results": {"r²SCAN+rVV10": {"method": {"name": "r²SCAN+rVV10 supercell at one k-point, searched from several starting structures in PBEsol, corrected for its size, and set against HSE06's band edges, with the energies of the states that are stable or nearly so from a larger supercell of 96 atoms", "program": "VASP 6.6.1 for the supercells and the alignment of the band edges, and our DFT code for the host's permittivities, gap in HSE06 and competing phases, with our own scripts for the search, the relaxations and the size correction", "known_error": "As it's run here, against 33 measured levels of 4d and 5d metals on a site (21 in Si or Ge), this method was 0.18 eV off on average, or 14% of the gap (35% at worst), and mostly too high, where guessing mid-gap is 26% off. Any that it didn't find in the gap (5) count as at its edge. That passed our mark. The tests of the method as it's run here weren't blind: the calculation, and our rules for which values count, were refined after results on those cases had been seen, though nothing was fitted to them. Formation energies were checked only for 8 interstitial 3d metals in Si, and were 0.43 eV (16%) from measured ones on average, and mostly too low.", "formation_energies": "They are VASP's, all raised by 0.06 eV, which is our DFT code's difference from it on single points at a charge of 0, each with its own elements. That is because VASP's PAW files here are lighter."}, "values": {"host_band_gap_in_HSE06_eV": 2.75, "stable_charges": [3, 2, 1, 0], "transition_levels": [{"charges": "+3/+2", "above_valence_band_eV": 0.07, "below_conduction_band_eV": 2.68}, {"charges": "+2/+1", "above_valence_band_eV": 0.57, "below_conduction_band_eV": 2.18}, {"charges": "+1/0", "above_valence_band_eV": 1.04, "below_conduction_band_eV": 1.72}], "formation_energy_with_fermi_level_at_valence_band_top_eV": {"+4": 3.13, "+3": 2.15, "+2": 2.22, "+1": 2.79, "0": 3.83, "-1": 6.72}, "formation_energy_with_fermi_level_in_mid_gap_eV": 3.83, "growth_for_these_energies": {"favours_the_defect": "most", "chemical_potentials_from_elements_at_0_K_eV": {"Re": 0.0, "Cd": -0.78}, "in_equilibrium_with": ["elemental Re", "solid Re₂Te₅", "solid CdTe from the Materials Project"]}, "unpaired_electrons": {"+3": 2, "+2": null, "+1": null, "0": 5}, "capture_of_a_carrier": {"charge_before": 1, "captures": "electron", "zero_phonon_line_eV": 1.72, "relaxation_energy_eV": 0.38, "mean_phonon_energy_meV": 21, "huang_rhys_factor": 18.2, "classical_barrier_to_nonradiative_capture_eV": 1.18, "emission_peak_if_radiative_eV": 1.34, "emission_width_at_300_K_eV": 0.34}}, "bader_charges": {"method": "Bader's partition of r²SCAN+rVV10's density in our DFT code, on VASP's structures and spins, in units of e. They are usually much smaller than formal charges.", "by_the_cell's_charge": {"+3": {"guest": 0.54, "atom_that_it_replaces": 0.62, "nearest_neighbours": [{"element": "Te", "count": 4, "mean_charge": -0.81, "in_the_perfect_crystal": -1.36}]}, "+2": {"guest": 0.49, "atom_that_it_replaces": 0.62, "nearest_neighbours": [{"element": "Te", "count": 4, "mean_charge": -0.96, "in_the_perfect_crystal": -1.36}]}, "+1": {"guest": 0.55, "atom_that_it_replaces": 0.62, "nearest_neighbours": [{"element": "Te", "count": 4, "mean_charge": -1.16, "in_the_perfect_crystal": -1.36}]}, "0": {"guest": 0.46, "atom_that_it_replaces": 0.62, "nearest_neighbours": [{"element": "Te", "count": 4, "mean_charge": -1.31, "in_the_perfect_crystal": -1.36}]}}}, "second_code": {"method": "Our DFT code repeated the stable states in r²SCAN+rVV10 as single points on VASP's structures and spins, with its own PAW files and its own energies of the elements. It then searched each for a lower electronic state, with the spin free and the atoms held. The structures, the band edges, any change in a larger supercell and any hydrogen-like estimate are taken from the first calculation, so those aren't checked.", "levels_above_valence_band": {"(+3/+2)": {"VASP_eV": 0.07, "dft_eV": 0.08, "difference_as_percent_of_the_gap": 0.5}, "(+2/+1)": {"VASP_eV": 0.57, "dft_eV": 0.58, "difference_as_percent_of_the_gap": 0.1}, "(+1/0)": {"VASP_eV": 1.04, "dft_eV": 1.04, "difference_as_percent_of_the_gap": 0.1}}, "formation_energy_from_the_elements_in_mid_gap": {"VASP_eV": 4.56, "dft_eV": 4.61, "difference_as_percent": 1.2}, "search_by_charge": {"+3": "It found no state more than 0.05 eV lower.", "+2": "It found no state more than 0.05 eV lower.", "+1": "It found no state more than 0.05 eV lower.", "0": "It found no state more than 0.05 eV lower."}}}, "HSE06": {"method": {"name": "HSE06 supercell at one k-point, with the atoms relaxed from where r²SCAN+rVV10 left them after a search in PBEsol, and also from where the other hybrid did, and corrected for its size, with r²SCAN+rVV10's changes of energy in a larger supercell of 96 atoms", "program": "Our DFT code, after the semilocal runs in VASP 6.6.1, with our own scripts for the search, the relaxations and the size correction", "known_error": "As it's run here, against 33 measured levels of 4d and 5d metals on a site (21 in Si or Ge), this method was 0.12 eV off on average, or 10% of the gap (32% at worst), and mostly too high, where guessing mid-gap is 26% off. Any that it didn't find in the gap (6) count as at its edge. That passed our mark. The tests of the method as it's run here weren't blind: the calculation, and our rules for which values count, were refined after results on those cases had been seen, though nothing was fitted to them."}, "values": {"host_band_gap_eV": 2.75, "stable_charges": [2, 1, 0], "transition_levels": [{"charges": "+2/+1", "above_valence_band_eV": 0.36, "below_conduction_band_eV": 2.39}, {"charges": "+1/0", "above_valence_band_eV": 0.87, "below_conduction_band_eV": 1.88}], "capture_of_a_carrier": {"charge_before": 1, "captures": "electron", "zero_phonon_line_eV": 1.88, "relaxation_energy_eV": 0.41, "mean_phonon_energy_meV": 21, "huang_rhys_factor": 20.0, "classical_barrier_to_nonradiative_capture_eV": 1.3, "emission_peak_if_radiative_eV": 1.47, "emission_width_at_300_K_eV": 0.35}}}, "DD-RSH-CAM": {"method": {"name": "DD-RSH-CAM supercell at one k-point, with the atoms relaxed from where r²SCAN+rVV10 left them after a search in PBEsol, and corrected for its size, with r²SCAN+rVV10's changes of energy in a larger supercell of 96 atoms", "program": "Our DFT code, after the semilocal runs in VASP 6.6.1, with our own scripts for the search, the relaxations and the size correction", "known_error": "As it's run here, against 31 measured levels of 4d and 5d metals on a site (21 in Si or Ge), this method was 0.17 eV off on average, or 13% of the gap (32% at worst), and mostly too high, where guessing mid-gap is 25% off. Any that it didn't find in the gap (6) count as at its edge. That passed our mark. It gave no value for 2 more. The tests of the method as it's run here weren't blind: the calculation, and our rules for which values count, were refined after results on those cases had been seen, though nothing was fitted to them."}, "values": {"host_band_gap_eV": 3.35, "stable_charges": [2, 1, 0], "transition_levels": [{"charges": "+2/+1", "above_valence_band_eV": 0.41, "below_conduction_band_eV": 2.94}, {"charges": "+1/0", "above_valence_band_eV": 0.93, "below_conduction_band_eV": 2.42}], "capture_of_a_carrier": {"charge_before": 1, "captures": "electron", "zero_phonon_line_eV": 2.42, "relaxation_energy_eV": 0.46, "mean_phonon_energy_meV": 21, "huang_rhys_factor": 22.0, "classical_barrier_to_nonradiative_capture_eV": 2.11, "emission_peak_if_radiative_eV": 1.96, "emission_width_at_300_K_eV": 0.37}}}}, "agreement": "The functionals r²SCAN+rVV10, HSE06 and DD-RSH-CAM agree that this defect can turn positive (a donor level), but not on its charges: in r²SCAN+rVV10 it is stable at a charge of +3, +2, +1 and 0; in HSE06 and DD-RSH-CAM at +2, +1 and 0. A level counts here however deep it is, and needn't dope the crystal. Of the levels that can be compared, (+1/0) differs most: r²SCAN+rVV10, HSE06 and DD-RSH-CAM put it 38%, 32% and 28% of the way up their gaps, and differ by 10% of the gap. These results aren't independent: the hybrids start from r²SCAN+rVV10's structures and spins, or from each other's, and try no other charge, and r²SCAN+rVV10 takes HSE06's band edges. At a charge of +2 their spins differ, with a net moment of 1 μB in r²SCAN+rVV10, 1 μB in HSE06 and 3 μB in DD-RSH-CAM.", "formation_energy_from_the_elements_in_mid_gap": {"about": "The guest comes from its element at 0 K, and any atom that it replaces returns to its own, so no compound limits their chemical potentials. The Fermi level is in the middle of HSE06's gap, and each method has its own lowest charge there. The elements have r²SCAN's structures and magnetic orders in each method, but for weak moments and moves worth under 0.05 eV, and any change that r²SCAN found in a larger supercell is added in each. Unless it's noted otherwise, the r²SCAN and rev-vdW-DF2 values are VASP's, shifted by our DFT code's difference from it on single points in r²SCAN. The HSE06 value comes from the same code and supercells as its levels, with no dispersion forces. The rev-vdW-DF2 value comes from single points in VASP on r²SCAN's structures and spins, at each charge within 0.5 eV of the lowest in r²SCAN. HSE06's and rev-vdW-DF2's formation energies haven't been checked against measurements. HSE06's value rests on elemental Re, and a hybrid is poorly suited to a metal with partly filled d bands.", "r²SCAN+rVV10": {"program": "VASP, shifted towards our DFT code", "charge": 0, "energy_eV": 4.62}, "HSE06": {"program": "our DFT code", "charge": 0, "energy_eV": 4.16, "by_charge_with_fermi_level_at_valence_band_top_eV": {"+2": 2.92, "+1": 3.28, "0": 4.16}}, "rev-vdW-DF2": {"program": "VASP, shifted towards our DFT code", "charge": 0, "energy_eV": 5.05}, "agreement": {"on_the_sign": "they agree", "spread_eV": 0.89, "spread_as_percent_of_the_mean_size": 19}}, "explaining_quantities": {"about": "These are for the first supercell, and the charges that came out stable, except those whose energy is only an estimate. Each functional relaxes from the last one's structure, and stops once it's predicted to gain under 8 meV more (16 in r²SCAN, after its first step), so distances may be a few hundredths of an Å off its own minimum, or still the last one's. One k-point can split bonds that should be equal, by as much as 6% for a soft centre in a narrow gap, and so a splitting of that size doesn't show a real distortion. A guest's move off its site may be false too. Orbitals are Kohn–Sham ones at the supercell's one k-point, which misses the band edges, and count from that functional's own valence-band top with no correction for the cell's charge, so they aren't transition levels. The nearest atoms needn't all be bonded.", "host_band_edges_on_r²SCAN+rVV10's_structure_with_the_mean_potentials_aligned": {"r²SCAN+rVV10": {"valence_band_top_eV": 0.0, "conduction_band_bottom_eV": 2.4}, "HSE06": {"valence_band_top_eV": -0.29, "conduction_band_bottom_eV": 2.46}}, "host_static_permittivity_in_r²SCAN_principal_values": [7.9, 7.9, 7.9], "r²SCAN+rVV10": {"moments_and_shares": "within VASP's atomic spheres", "nearest_atoms_of_the_replaced_atom_Å": {"Te": [2.83, 2.83, 2.83, 2.83]}, "by_charge": {"+3": {"no_atom_moved_in_this_functional": true, "nearest_atoms_Å": {"Te": [2.55, 2.56, 2.56, 2.57]}, "guest_off_its_site_Å": 0.02, "largest_move_of_a_host_atom_Å": 0.3, "the_cell's_moment_μB": 2, "moment_on_the_guest_μB": 1.43, "highest_filled_orbital": {"eV": -0.37, "percent_on_the_guest": 18}, "lowest_empty_orbital": {"eV": 0.54, "percent_on_the_guest": 73}}, "+2": {"is_settled": false, "no_atom_moved_in_this_functional": true, "nearest_atoms_Å": {"Te": [2.58, 2.58, 2.58, 2.59]}, "guest_off_its_site_Å": 0.02, "largest_move_of_a_host_atom_Å": 0.26, "the_cell's_moment_μB": 1, "moment_on_the_guest_μB": 0.76, "highest_filled_orbital": {"eV": 0.43, "percent_on_the_guest": 72}, "lowest_empty_orbital": {"eV": 0.8, "percent_on_the_guest": 77}}, "+1": {"is_settled": false, "nearest_atoms_Å": {"Te": [2.7, 2.7, 2.7, 2.7]}, "guest_off_its_site_Å": 0.01, "largest_move_of_a_host_atom_Å": 0.24, "the_cell's_moment_μB": 4, "moment_on_the_guest_μB": 3.07, "highest_filled_orbital": {"eV": 0.48, "percent_on_the_guest": 56}, "lowest_empty_orbital": {"eV": 1.08, "percent_on_the_guest": 60}}, "0": {"nearest_atoms_Å": {"Te": [2.77, 2.77, 2.77, 2.77]}, "guest_off_its_site_Å": 0.01, "largest_move_of_a_host_atom_Å": 0.08, "the_cell's_moment_μB": 5, "moment_on_the_guest_μB": 3.74, "highest_filled_orbital": {"eV": 0.85, "percent_on_the_guest": 60}, "lowest_empty_orbital": {"eV": 2.45, "percent_on_the_guest": 87}}}}, "HSE06": {"moments_and_shares": "Hirshfeld's and Voronoi's, in our DFT code", "nearest_atoms_of_the_replaced_atom_Å": {"Te": [2.83, 2.83, 2.83, 2.83]}, "by_charge": {"+2": {"no_atom_moved_in_this_functional": true, "nearest_atoms_Å": {"Te": [2.58, 2.58, 2.58, 2.59]}, "guest_off_its_site_Å": 0.02, "largest_move_of_a_host_atom_Å": 0.26, "the_cell's_moment_μB": 1, "moment_on_the_guest_μB": 0.76, "highest_filled_orbital": {"eV": 0.18, "percent_on_the_guest": 45}, "lowest_empty_orbital": {"eV": 1.34, "percent_on_the_guest": 58}}, "+1": {"no_atom_moved_in_this_functional": true, "nearest_atoms_Å": {"Te": [2.7, 2.7, 2.7, 2.7]}, "guest_off_its_site_Å": 0.01, "largest_move_of_a_host_atom_Å": 0.24, "the_cell's_moment_μB": 4, "moment_on_the_guest_μB": 3.16, "highest_filled_orbital": {"eV": 0.31, "percent_on_the_guest": 34}, "lowest_empty_orbital": {"eV": 1.49, "percent_on_the_guest": 43}}, "0": {"nearest_atoms_Å": {"Te": [2.77, 2.77, 2.77, 2.77]}, "guest_off_its_site_Å": 0.01, "largest_move_of_a_host_atom_Å": 0.07, "the_cell's_moment_μB": 5, "moment_on_the_guest_μB": 3.95, "highest_filled_orbital": {"eV": 0.7, "percent_on_the_guest": 39}, "lowest_empty_orbital": {"eV": 3.11, "percent_on_the_guest": 65}}}}, "DD-RSH-CAM": {"moments_and_shares": "Hirshfeld's and Voronoi's, in our DFT code", "nearest_atoms_of_the_replaced_atom_Å": {"Te": [2.84, 2.84, 2.84, 2.84]}, "by_charge": {"+2": {"nearest_atoms_Å": {"Te": [2.61, 2.61, 2.63, 2.63]}, "guest_off_its_site_Å": 0.08, "largest_move_of_a_host_atom_Å": 0.3, "the_cell's_moment_μB": 3, "moment_on_the_guest_μB": 2.52, "highest_filled_orbital": {"eV": -0.03, "percent_on_the_guest": 24}, "lowest_empty_orbital": {"eV": 1.62, "percent_on_the_guest": 39}}, "+1": {"no_atom_moved_in_this_functional": true, "nearest_atoms_Å": {"Te": [2.7, 2.71, 2.71, 2.71]}, "guest_off_its_site_Å": 0.01, "largest_move_of_a_host_atom_Å": 0.24, "the_cell's_moment_μB": 4, "moment_on_the_guest_μB": 3.35, "highest_filled_orbital": {"eV": 0.15, "percent_on_the_guest": 26}, "lowest_empty_orbital": {"eV": 1.88, "percent_on_the_guest": 41}}, "0": {"nearest_atoms_Å": {"Te": [2.8, 2.8, 2.8, 2.8]}, "guest_off_its_site_Å": 0.0, "largest_move_of_a_host_atom_Å": 0.05, "the_cell's_moment_μB": 5, "moment_on_the_guest_μB": 4.13, "highest_filled_orbital": {"eV": 0.49, "percent_on_the_guest": 31}, "lowest_empty_orbital": {"eV": 3.96, "percent_on_the_guest": 56}}}}}, "structure": {"host": {"relaxed_in": "r²SCAN+rVV10", "relaxed_by": "our DFT code", "cell": {"a": 6.458}, "sites": [["Mg", "3c", 0, 0.5, 0.5], ["Cd", "1a", 0, 0, 0], ["Te", "4e", 0.2529, 0.2529, 0.2529]], "starting_structure": "an ordered model of a disordered alloy, made by putting other elements into a structure from the Materials Project or the Crystallography Open Database and relaxing it with the learned potential PET-OMat"}, "defect_in_r²SCAN+rVV10": {"supercell_vectors_Å": [[6.458, -6.458, 6.458], [6.458, -6.458, -6.458], [6.458, 12.917, 0.0]], "the_16_nearest_atoms_from_the_guest_by_charge_Å": {"+3": [["Te", 1.46, -1.47, -1.48], ["Te", -1.48, -1.48, 1.47], ["Te", -1.47, 1.49, -1.49], ["Te", 1.48, 1.49, 1.47], ["Mg", 3.28, 0.11, -3.26], ["Mg", -3.27, -0.1, -3.27], ["Mg", -0.12, -3.29, -3.27], ["Mg", -3.31, 0.08, 3.26], ["Mg", 0.09, -3.31, 3.26], ["Mg", 0.12, 3.29, -3.27], ["Mg", -0.08, 3.31, 3.26], ["Mg", 3.32, -0.08, 3.26], ["Mg", -3.29, 3.3, 0.08], ["Mg", 3.29, -3.29, 0.08], ["Mg", -3.31, -3.29, -0.11], ["Mg", 3.32, 3.29, -0.11]], "+2, not settled": [["Te", 1.5, 1.48, 1.48], ["Te", -1.49, -1.49, 1.48], ["Te", 1.49, -1.49, -1.5], ["Te", -1.49, 1.49, -1.5], ["Mg", -3.24, -0.09, -3.24], ["Mg", -0.06, 3.26, 3.22], ["Mg", 0.09, 3.24, -3.23], ["Mg", 3.25, 0.08, -3.23], ["Mg", -0.09, -3.25, -3.23], ["Mg", 0.07, -3.27, 3.22], ["Mg", -3.27, 0.07, 3.22], ["Mg", 3.28, -0.07, 3.22], ["Mg", -3.26, 3.26, 0.06], ["Mg", 3.28, 3.25, -0.09], ["Mg", -3.27, -3.26, -0.09], ["Mg", 3.27, -3.27, 0.06]], "+1, not settled": [["Te", 1.63, 1.62, 1.41], ["Te", -1.63, -1.62, 1.41], ["Te", -1.63, 1.63, -1.4], ["Te", 1.63, -1.63, -1.41], ["Mg", 0.04, 3.2, -3.15], ["Mg", -3.21, -0.03, -3.14], ["Mg", -0.04, -3.21, -3.14], ["Mg", 3.22, 0.03, -3.13], ["Mg", -0.01, 3.22, 3.14], ["Mg", 0.01, -3.23, 3.14], ["Mg", -3.23, 0.03, 3.14], ["Mg", 3.24, -0.03, 3.13], ["Mg", 3.34, 3.32, -0.08], ["Mg", -3.33, -3.33, -0.08], ["Mg", -3.35, 3.34, 0.05], ["Mg", 3.35, -3.34, 0.05]], "0": [["Te", 1.62, -1.61, -1.56], ["Te", -1.61, 1.62, -1.56], ["Te", 1.61, 1.61, 1.57], ["Te", -1.61, -1.61, 1.57], ["Mg", 0.0, -3.2, -3.18], ["Mg", 0.0, 3.2, -3.18], ["Mg", -3.22, 0.0, -3.17], ["Mg", 3.22, 0.01, -3.17], ["Mg", -3.21, 0.01, 3.18], ["Mg", 3.22, -0.01, 3.18], ["Mg", 0.0, -3.22, 3.18], ["Mg", 0.0, 3.22, 3.19], ["Mg", 3.25, 3.25, -0.01], ["Mg", -3.25, -3.25, -0.01], ["Mg", -3.27, 3.26, 0.01], ["Mg", 3.27, -3.26, 0.01]]}}}, "notes": {"on all the methods": ["Charges from +5 to −3 were calculated, in a supercell of 48 atoms whose images lie 11.2 Å apart. There, at one mean-value k-point, away from Γ, VASP relaxed 63 defect structures with PBEsol, and then, with r²SCAN+rVV10, the best at each charge that the defect held. A relaxation stops, often at its first step in the second functional, once it is predicted to gain under 4 meV more in the first or 8 meV in the second (16 after its first step), and that gain is counted. One that runs out of steps may have up to 50 meV left. The size correction (after Kumagai and Oba) uses a static permittivity of 7.9. Of the structures in PBEsol, 28 began from random distortions, at charges of +3, +2, +1, 0 and −1. Where PBEsol left other forms near the best there, the lowest few were relaxed in r²SCAN+rVV10 too. That stage found no clearly lower state that is counted. Since the first supercell's size can decide between close structures, one more of them, at a charge of −1, was relaxed in r²SCAN+rVV10 in a larger one too. No clearly lower state came of that. Afterwards the best structure was relaxed again in r²SCAN+rVV10 with another net moment: 5 μB at 0. Such starting structures were picked by the spins that a hybrid or a second code had found in a first pass, by close d orbitals, or by the next charge's new spin. That gave a lower state, in the first supercell by 0.65 eV at 0 (from 3 to 5 μB).", "Only the nearest neighbours are listed, so longer bonds may be left out.", "Every value leaves out spin–orbit coupling, which in r²SCAN+rVV10 narrows the host's gap by 0.26 eV (11%). It is strong in the 5d shell of Re, so any level or spin that involves that shell is less sure.", "The host was relaxed with its symmetry kept. On a coarser k-mesh that both codes took, VASP's gap with the supercell's PAW files differs from our DFT code's in HSE06 by −0.081 eV (−3.0%), and in DD-RSH-CAM by −0.085 eV (−2.5%). The conduction-band bottom is set by our DFT code's gap, so depths below it from VASP's cells would change by as much against VASP's own.", "DD-RSH-CAM's share of exact exchange comes from the electronic permittivity in r²SCAN, and wasn't made self-consistent. Fitted to the screening in the random-phase approximation on r²SCAN's bands, its inverse range is 1.11 Å⁻¹.", "The search can still miss a lower structure. In 91 settled defects of a random sample, twelve further random starting structures at each charge that they held lowered the least energy at some Fermi level by over 0.1 eV in 11, in r²SCAN's first supercell. The median of those falls was 0.4 eV (17% of the gap), and the largest 1.9 eV. Counting unstable charges too, 27 of 424 states fell by over 0.1 eV. This record's values include no such further random structures.", "To scale any error here, 0.1 eV is 3.6% of this crystal's gap in HSE06. The tests and other runs of ours that the methods' notes cite mostly used earlier builds of the programs."], "on r²SCAN+rVV10": ["Aligned by the mean electrostatic potential, HSE06's valence-band top lies 0.29 eV below r²SCAN+rVV10's, and its conduction-band bottom 0.06 eV above r²SCAN+rVV10's, whose gap is 2.40 eV with the supercell's settings. Unless it is said below, a deep level stays put while those edges move, so its depth changes by that edge's shift.", "With r²SCAN+rVV10, VASP also relaxed the states that are stable or nearly so in a larger supercell, of 96 atoms whose images lie 15.8 Å apart, and corrected them likewise. That changed their energies by −0.13 eV at +3, −0.06 eV at +2, +0.01 eV at +1, −0.01 eV at 0 and −0.02 eV at −1. The results include those changes, while the structures and the relaxation that follows a capture are the first cell's. Any other charge takes the change of the nearest one that was repeated. Counting from the valence-band top, the first cell alone gave (+2/+1) at 0.49 eV; (+1/0) at 1.06 eV.", "No negative state was found to be stable in the gap (though the crossing (0/−1) lies only 0.14 eV inside the conduction band).", "At a charge of +3, with two unpaired electrons and 87% of the atoms' spin on one Re, it has 4 Te at 2.56 Å, where Cd had 4 Te at 2.83 Å. At a charge of +2, with one unpaired electron and 91% of the atoms' spin on one Re, it has 4 Te at 2.58 Å, where Cd had 4 Te at 2.83 Å. At a charge of +1, with four unpaired electrons and 95% of the atoms' spin on one Re, it has 4 Te at 2.70 Å, where Cd had 4 Te at 2.83 Å. At a charge of 0, with five unpaired electrons and 94% of the atoms' spin on one Re, it has 4 Te at 2.77 Å, where Cd had 4 Te at 2.83 Å.", "These energies put the crystal 1 meV per atom above its competing phases of other formulas, which is within the functional's error, so it is taken as level with them, which narrows the chemical potentials' range or fixes them.", "At a charge of +1 the defect can capture an electron from the conduction-band bottom, which frees 1.72 eV. The atoms then move, by 4.5 amu^½ Å in mass-weighted distance, and give 0.38 eV to phonons, so the emission peaks at 1.34 eV. Of that relaxation, 0.09 eV is the correction for the cell's size, mostly for the ions' polarisation beyond it. The motion and its forces are only those within the cell. By the forces that set off that motion, the phonons' mean energy is 21 meV, and so the Huang–Rhys factor is 18. That makes the band 0.21 eV wide at half its height in the cold, and 0.34 eV at 300 K. The two states' parabolas cross 1.2 eV up, which is the classical barrier to capture without light. Any error in HSE06's gap passes into these energies. Stiff modes rule the phonons' mean energy, so the Huang–Rhys factor is a lower bound. This isn't the light of a transition within Re's own d or f shells, which wasn't calculated. In our tests of an earlier version of this method in GaN, emission peaks were 0.15 to 0.9 eV too low, or 4 to 26% of its gap.", "Where Re has a partly filled d or f shell, its levels are less sure, since r²SCAN misplaces such a shell. The spin isn't settled, since in the first supercell, with three unpaired electrons the charge of +2 lies only about 0.02 eV higher than with one; and with no unpaired electrons the charge of +1 lies only about 0.06 eV higher than with four. That near the valence-band top, and at so high a charge, (+3/+2) may not lie in the gap at all, given the error of the correction for the cell's size.", "With the Fermi level at the valence-band top, the formation energy is 4.38 eV at a charge of +5 and 10.38 eV at −2. By these runs those charges are never stable, and in a larger cell the defect may not keep them.", "At a charge of +4, where it isn't stable, the last carriers may be the band's own, which only so small a cell holds near the defect. The size correction reaches 3.0 eV in the first supercell, so the energy at a charge of +4 and +3 is less sure. The level (+3/+2) lies inside r²SCAN's own valence band, and would leave the gap if it moved with that edge to HSE06's. HSE06 often makes so wide a gap too narrow, by a few tenths of an eV or, in the widest, by over 2 eV, so levels may lie further from one edge or both than is given, and one just inside the true gap may be missed. The edges' error also passes into the formation energies of charged states, and of those with a shallow or localised carrier.", "The chemical potentials rest on energies at 0 K in r²SCAN+rVV10, by our DFT code, of the elements, the host and any competing phases, each relaxed within its symmetry and searched for lower magnetic states in small cells. Those phases were picked from lists of known and predicted crystals by earlier calculations and learned potentials' estimates, so one may have been missed. Unmeasured cells that seem to be only the host with a little of the guest weren't counted."], "on HSE06": ["Our DFT code then relaxed the perfect cell and 14 of the defect's structures in HSE06, on the same lattice but without dispersion forces. The perfect cell's atoms hardly moved. The valence-band top and the gap of 2.75 eV are HSE06's by our DFT code for the crystal's own cell, whose atoms were relaxed likewise, but on a k-mesh and with its symmetry kept. That hardly changed the gap.", "At each structure's end our DFT code searched for a lower electronic state, with the net spin free. The atoms were held in that search, so it can miss a state that is lower only once they have moved. For the states that count it found none more than 0.03 eV lower.", "At a charge of +2 the defect was also relaxed from the structure and spin that it has in DD-RSH-CAM, which gave no clearly lower state that it holds tightly.", "With r²SCAN+rVV10, VASP also relaxed the states that are stable or nearly so in a larger supercell, of 96 atoms whose images lie 15.8 Å apart, and corrected them likewise. That changed their energies by −0.13 eV at +3, −0.06 eV at +2, +0.01 eV at +1, −0.01 eV at 0 and −0.02 eV at −1. HSE06 wasn't run in that cell, and its energies at those charges are given the same changes. Any other charge takes the change of the nearest one that was repeated.", "As the Fermi level rises through the gap, the defect's charge goes from +2 to +1, then 0. (+2/+1) lies 0.36 eV above the valence-band top and 2.39 eV below the conduction-band bottom. (+1/0) lies 0.87 eV above the valence-band top and 1.88 eV below the conduction-band bottom. No negative state was found to be stable in the gap (though the crossing (0/−1) lies only 0.15 eV inside the conduction band).", "Counting from the valence-band top, the study from r²SCAN+rVV10's energies, in the same gap, has (+3/+2) at 0.07 eV; (+2/+1) at 0.57 eV; (+1/0) at 1.04 eV.", "At a charge of +2, with one unpaired electron and 76% of the atoms' spin on one Re, it has 4 Te at 2.58 Å, where Cd had 4 Te at 2.83 Å. At a charge of +1, with four unpaired electrons and 79% of the atoms' spin on one Re, it has 4 Te at 2.70 Å, where Cd had 4 Te at 2.83 Å. At a charge of 0, with five unpaired electrons and 79% of the atoms' spin on one Re, it has 4 Te at 2.77 Å, where Cd had 4 Te at 2.83 Å.", "The defect's own relaxation in HSE06 gained 0.04 eV at +5, 0.03 eV at +4, 0.01 eV at +3, 0.00 eV at +2, 0.00 eV at +1, 0.01 eV at 0, 0.00 eV at −1 and 0.00 eV at −2.", "At a charge of +1 the defect can capture an electron from the conduction-band bottom, which frees 1.88 eV. The atoms then move, by 5.0 amu^½ Å in mass-weighted distance, and give 0.41 eV to phonons, so the emission peaks at 1.47 eV. Of that relaxation, 0.09 eV is the correction for the cell's size, mostly for the ions' polarisation beyond it. The motion and its forces are only those within the cell. By the forces that set off that motion, the phonons' mean energy is 21 meV, and so the Huang–Rhys factor is 20. That makes the band 0.22 eV wide at half its height in the cold, and 0.35 eV at 300 K. The two states' parabolas cross 1.3 eV up, which is the classical barrier to capture without light. Any error in HSE06's gap passes into these energies. Stiff modes rule the phonons' mean energy, so the Huang–Rhys factor is a lower bound. This isn't the light of a transition within Re's own d or f shells, which wasn't calculated. This hybrid's light, as it's calculated here, wasn't checked against measurement.", "Where Re has a partly filled d or f shell, its levels are less sure, since its starting structures and spins come from semilocal functionals, and a hybrid too can misplace such a shell.", "HSE06 often makes so wide a gap too narrow, by a few tenths of an eV or, in the widest, by over 2 eV, so levels may lie further from one edge or both than is given, and one just inside the true gap may be missed."], "on DD-RSH-CAM": ["Our DFT code then relaxed the perfect cell and 13 of the defect's structures in DD-RSH-CAM, on the same lattice but without dispersion forces. The perfect cell's atoms moved by up to 0.01 Å, which gained 0.00 eV, and the defect's structures were given the same moves beforehand. The valence-band top and the gap of 3.36 eV are DD-RSH-CAM's by our DFT code for the crystal's own cell, whose atoms were relaxed likewise, but on a k-mesh and with its symmetry kept. That narrowed the gap by 0.01 eV. DD-RSH-CAM's share of exact exchange falls from 100% at short range to 18% at long range, which is the inverse of the crystal's electronic permittivity, and is half way between at 0.4 Å.", "At each structure's end our DFT code searched for a lower electronic state, with the net spin free. The atoms were held in that search, so it can miss a state that is lower only once they have moved. For the states that count it found none more than 0.03 eV lower.", "With r²SCAN+rVV10, VASP also relaxed the states that are stable or nearly so in a larger supercell, of 96 atoms whose images lie 15.8 Å apart, and corrected them likewise. That changed their energies by −0.13 eV at +3, −0.06 eV at +2, +0.01 eV at +1, −0.01 eV at 0 and −0.02 eV at −1. DD-RSH-CAM wasn't run in that cell, and its energies at those charges are given the same changes. Any other charge takes the change of the nearest one that was repeated.", "As the Fermi level rises through the gap, the defect's charge goes from +2 to +1, then 0. (+2/+1) lies 0.41 eV above the valence-band top and 2.94 eV below the conduction-band bottom. (+1/0) lies 0.93 eV above the valence-band top and 2.42 eV below the conduction-band bottom. No negative state was found to be stable in the gap (though the crossing (0/−1) lies only 0.07 eV inside the conduction band).", "Counting from the valence-band top, the study from r²SCAN+rVV10's energies, in HSE06's gap of 2.8 eV, has (+3/+2) at 0.07 eV; (+2/+1) at 0.57 eV; (+1/0) at 1.04 eV. That puts (+3/+2) 2.68 eV, (+2/+1) 2.18 eV and (+1/0) 1.72 eV below HSE06's conduction-band bottom.", "At a charge of +2, with three unpaired electrons and 84% of the atoms' spin on one Re, it has 4 Te at 2.62 Å, where Cd had 4 Te at 2.84 Å. At a charge of +1, with four unpaired electrons and 84% of the atoms' spin on one Re, it has 4 Te at 2.71 Å, where Cd had 4 Te at 2.84 Å. At a charge of 0, with five unpaired electrons and 83% of the atoms' spin on one Re, it has 4 Te at 2.80 Å, where Cd had 4 Te at 2.84 Å.", "The defect's own relaxation in DD-RSH-CAM gained 0.08 eV at +5, 0.03 eV at +4, 0.02 eV at +3, 0.01 eV at +2, 0.00 eV at +1, 0.02 eV at 0, 0.00 eV at −1 and 0.01 eV at −2.", "At a charge of +1 the defect can capture an electron from the conduction-band bottom, which frees 2.42 eV. The atoms then move, by 5.2 amu^½ Å in mass-weighted distance, and give 0.46 eV to phonons, so the emission peaks at 1.96 eV. Of that relaxation, 0.09 eV is the correction for the cell's size, mostly for the ions' polarisation beyond it. The motion and its forces are only those within the cell. By the forces that set off that motion, the phonons' mean energy is 21 meV, and so the Huang–Rhys factor is 22. That makes the band 0.23 eV wide at half its height in the cold, and 0.37 eV at 300 K. The two states' parabolas cross 2.1 eV up, which is the classical barrier to capture without light. Any error in DD-RSH-CAM's gap passes into these energies. Stiff modes rule the phonons' mean energy, so the Huang–Rhys factor is a lower bound. This isn't the light of a transition within Re's own d or f shells, which wasn't calculated. This hybrid's light, as it's calculated here, wasn't checked against measurement.", "Where Re has a partly filled d or f shell, its levels are less sure, since its starting structures and spins come from semilocal functionals, and a hybrid too can misplace such a shell."]}, "run_times": ["HSE06 single point, with a search for lower states, in our DFT code, 2 runs (48 atoms): 219 to 549 s each on 8 vCPUs (AMD EPYC, Intel Xeon).", "HSE06 relaxation, with a search for lower states, in our DFT code, 15 runs (48 atoms): 130 to 2,854 s each on 8 vCPUs (AMD EPYC, Intel Xeon).", "HSE06 band edges of the host in our DFT code, 2 runs (8 atoms): 9 to 11 s each on 16 vCPUs (AMD EPYC).", "HSE06 relaxation of the host's own cell in our DFT code (8 atoms): 12 s on 8 vCPUs (Intel Xeon).", "DD-RSH-CAM single point, with a search for lower states, in our DFT code, 2 runs (48 atoms): 329 to 1,015 s each on 8 vCPUs (AMD EPYC, Intel Xeon).", "DD-RSH-CAM relaxation, with a search for lower states, in our DFT code, 14 runs (48 atoms): 253 to 6,381 s each on 8 vCPUs (AMD EPYC, Intel Xeon).", "DD-RSH-CAM band edges of the host in our DFT code, 2 runs (8 atoms): 10 to 13 s each on 16 vCPUs (AMD EPYC).", "DD-RSH-CAM relaxation of the host's own cell in our DFT code (8 atoms): 51 s on 8 vCPUs (Intel Xeon).", "HSE06 single point of a reference in our DFT code, 2 runs (2 atoms): 20 to 24 s each on 8 vCPUs (AMD EPYC).", "r²SCAN+rVV10 single point, with a search for lower states, in our DFT code, 5 runs (48 atoms): 72 to 482 s each on 8 vCPUs (Intel Xeon).", "r²SCAN+rVV10 single point of a reference in our DFT code, 2 runs (2 atoms): 4 to 6 s each on 8 vCPUs (AMD EPYC)."]}